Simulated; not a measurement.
{"what": "One Xe atom of 25 eV hits bare Cu(111), along the normal, as an ion from a plasma would", "aimed_at": "a point 0.1 Å from the highest Cu atom", "series": "Other records change one of the energy, the projectile, the angle, the aim and the surface.", "method": "Born–Oppenheimer dynamics on r²SCAN forces from plane-wave PAW DFT in VASP, at a cutoff of 400 eV, with the PAW files Cu and Xe_GW, the Γ point, Gaussian smearing of 0.2 eV and no dipole correction. Our script moved the atoms by velocity Verlet, with a varying time step. The slab was relaxed in r²SCAN, to forces of 0.03 eV/Å, and starts at rest, with no thermal or zero-point motion. The Xe arrives as a neutral atom with 25 eV far from the surface, and stands for an ion that has been neutralised on its way in. The atoms at the slab's back are on weak springs, with friction and a mass of at least 16 daltons, so that they take up the shock as a deep solid would. Atoms over 5.2 Å to the side of the first contact have a weaker friction, which takes up what would have spread sideways, unless the projectile has touched them or they're off their sites. Spin-polarised states are tried as atoms come loose, but only for H and for those with two or more unpaired electrons when free, and not always for fast ones, which can be taken out from 1 Å beyond a bond's length. If a trial's state is lower, and the atom or group that gains the moment is loose, that gets the difference back as motion, having been pulled back by too high a state. Otherwise the difference is lost. Whatever comes clear of the slab is taken out of the cell, and its energy is corrected for the rest of its way by calculating it and the slab apart. The run ends 60 fs after the last atom had 1 eV or was on its way out, or at a limit of time or steps. It goes on for up to 510 fs after the hardest collision while a halogen, or a projectile heavier than He, is driven in and most of the energy is potential, since it may then rebound. If a bond has changed, an atom other than H is over 2 Å from its place, or the slab has gained or lost an atom, it's then relaxed with its back held, which is a sudden quench.", "surface": "The slab was cut from the bulk crystal, with 5 atomic layers. The lowest 2 are held at the bulk's places. For this impact it was repeated sideways, to 2.58 times the area. The cell is Cu₁₅₅, over 170 Å², and 8.2 Å thick. Here only 31 atoms count as its back, and the rest are free.", "known_errors": "This is one trajectory, and no yield or mean. The first collision changes smoothly with the aim and the energy, but what leaves and what damage stays can change wholly with a shift of a few tenths of an Å, as a real surface's vibrations would bring. The surface is undamaged, where one under a plasma is soon disordered. The electrons stay in their ground state, so an ion's neutralisation energy and any heating of the electrons are left out. The usual cells' sizes and frictions were tested with the learned potential NEP89 and a ZBL repulsion, on 780 impacts of Ar at 25 to 75 eV on 13 surfaces, against cells of about 800 to 1,500 atoms, which for the amorphous ones were wider but no deeper. The projectile's fate was the same in 97%, and the energy that it kept differed by a mean 0.4% of the impact's. Where either cell lost an atom off its top, both lost as many in about 70%. The counts of broken bonds differed by 28% of their mean. In r²SCAN this method passed our check against measured scattering and trapping of noble gases on Pt and W, which doesn't test damage or sputtering. For Xe of 4 to 14 eV on Pt(111), the 89 of 96 trajectories that left at the measured angles lost a mean 47% of their energy, against 53% measured at 800 K (Rettner, Barker and Bethune, Phys. Rev. Lett. 67, 2183 (1991), read off a later replot). Their mean error was 11% of the loss, and 34% of its larger changes, of which 94% had the right sign. That met the mark that we had set beforehand. Of He atoms of 8, 15 and 25 eV on W(100), in a narrower cell of 64 atoms with the c(2×2) reconstruction, 0 of 32, 4 of 32, 9 of 32 weren't reflected, which a thin slab and a short run overstate, against 1%, 6%, 20% measured (van Gorkum and Kornelsen, Radiat. Eff. 52, 25 (1980)). That met the mark that we had set beforehand.", "depths": "Depths count down from the host's top, which is the highest atom of its own elements in the slab at rest, outside any loose molecule, and are negative above that. Bonds are judged by distance.", "first_atoms_near_the_line_of_flight_in_r²SCAN": [{"atom": "Cu", "depth_Å": 0.0, "off_the_line_by_Å": 0.1, "bonded_to": "9 Cu", "its_shortest_bond_Å": 2.51, "Bader_charge_e": -0.03}, {"atom": "Cu", "depth_Å": 2.08, "off_the_line_by_Å": 1.36, "bonded_to": "12 Cu", "its_shortest_bond_Å": 2.52, "Bader_charge_e": 0.03}, {"atom": "Cu", "depth_Å": 2.08, "off_the_line_by_Å": 1.47, "bonded_to": "12 Cu", "its_shortest_bond_Å": 2.52, "Bader_charge_e": 0.03}, {"atom": "Cu", "depth_Å": 2.08, "off_the_line_by_Å": 1.53, "bonded_to": "12 Cu", "its_shortest_bond_Å": 2.51, "Bader_charge_e": 0.03}], "outcome_in_r²SCAN": "The Xe is reflected, and keeps 1.88 eV (7.5% of its energy). Nothing else leaves within 616 fs. No bond is left broken or new.", "the_trajectory_in_r²SCAN": {"fs": 616, "steps": 131, "the_projectile's_greatest_depth_Å": -0.64, "its_closest_approaches_Å": {"Cu": 1.72}, "what_came_clear": [{"what": "Xe", "through": "the top", "clear_after_fs": 556, "kinetic_energy_far_away_eV": 1.88, "degrees_from_the_normal": 5, "turned_by_degrees": 175, "cost_of_the_rest_of_its_way_when_taken_out_eV": 0.02}], "greatest_kinetic_energy_of_one_of_the_slab's_atoms_eV": {"Cu": {"in_the_trajectory": 14.18, "from_a_head-on_collision_of_two_free_atoms": 21.98}}, "where_the_energy_is_at_the_end_eV": {"the_motion_of_all_that_left": 1.88, "the_motion_of_all_that_stayed": 3.1, "potential_energy": 4.9, "taken_up_by_friction": 14.93, "lost_by_the_total's_error": 0.18}, "some_steps": {"columns": ["fs", "the projectile's depth, Å", "its kinetic energy, eV", "its nearest atom, Å", "the slab's kinetic energy, eV", "the potential energy, eV"], "rows": [[1.3, -4.37, 25.04, "Cu 4.38", 0.0, -0.05], [11.6, -3.75, 25.04, "Cu 3.75", 0.0, -0.07], [22.3, -3.1, 25.01, "Cu 3.10", 0.0, -0.01], [33.0, -2.45, 24.4, "Cu 2.45", 0.0, 0.55], [44.2, -1.81, 18.84, "Cu 1.86", 0.56, 5.5], [49.4, -1.56, 11.74, "Cu 1.72", 3.72, 9.54], [64.8, -1.16, 1.92, "Cu 2.22", 12.92, 10.01], [105.0, -0.75, 0.24, "Cu 2.66", 11.77, 12.63], [236.6, -1.21, 0.95, "Cu 2.99", 4.89, 11.51], [356.1, -3.07, 2.08, "Cu 3.92", 5.71, 6.06], [430.3, -4.37, 2.08, "Cu 3.63", 6.37, 4.12], [538.0, -6.21, 1.92, "Cu 4.46", 3.79, 4.97], [579.8, null, null, null, 2.75, 5.63]]}}, "the_hardest_collision": {"about": "The step with the greatest force on the projectile, before anything had left. Its potential energy counts from the slab at rest and the projectile far away, and is a single point in each method on r²SCAN's structures. ", "fs": 49.4, "depth_Å": -1.56, "nearest_atom": "Cu", "distance_Å": 1.72, "r²SCAN_force_eV_per_Å": 36.1, "the_projectile's_kinetic_energy_eV": 11.74, "potential_energy_eV": {"r²SCAN": 9.54, "r²SCAN+rVV10": 9.22, "PBEsol": 8.92, "RPBE": 10.57}, "the_methods'_spread": "1.65 eV, which is 7% of the impact's energy", "potential_energy_in_tests_eV": {"r²SCAN with more k-points": 9.45}}, "starting_structure": {"about": "36 atoms at and beneath the first contact, relaxed in r²SCAN. All places are in Cartesian Å, with x and y from the aim, and z from the host's top. The line of flight crosses x = y = 0 at z = 0.00.", "cell": [[13.081, 5.035, 0.0], [-10.901, 8.811, 0.0], [0.0, 0.0, 22.2]], "atoms": ["Cu -0.09 -0.03 0.00", "Cu 2.09 1.22 0.00", "Cu 2.09 -1.29 0.00", "Cu -0.09 2.49 0.00", "Cu -0.09 -2.56 0.00", "Cu -2.28 1.22 0.00", "Cu -2.27 -1.29 0.00", "Cu 4.27 -0.04 0.00", "Cu 2.09 3.74 0.00", "Cu 2.09 -3.81 0.00", "Cu -2.27 3.74 0.00", "Cu -2.28 -3.81 0.00", "Cu -4.45 -0.04 0.00", "Cu 4.27 2.48 0.00", "Cu 4.28 -2.56 0.00", "Cu -0.09 5.00 0.00", "Cu -0.09 -5.07 0.00", "Cu -4.45 2.49 0.00", "Cu 1.36 -0.03 -2.08", "Cu -0.82 1.22 -2.08", "Cu -0.82 -1.29 -2.08", "Cu 1.36 2.49 -2.08", "Cu 1.37 -2.55 -2.08", "Cu -3.00 -0.03 -2.08", "Cu 3.55 1.23 -2.08", "Cu 3.54 -1.29 -2.08", "Cu -0.82 3.75 -2.08", "Cu -0.81 -3.81 -2.08", "Cu -3.00 2.49 -2.08", "Cu -3.00 -2.55 -2.08", "Cu 0.64 1.23 -4.15", "Cu 0.64 -1.29 -4.16", "Cu -1.54 -0.03 -4.16", "Cu 2.82 -0.04 -4.15", "Cu -1.55 2.49 -4.16", "Cu -1.55 -2.55 -4.15"]}, "run_times": ["r²SCAN relaxation in VASP (155 atoms): 2,697 s on 32 vCPUs (Intel Xeon).", "single points of a free atom or molecule in VASP, in several spin states (r²SCAN) (1 atoms): 139 s on 16 vCPUs (AMD EPYC).", "a leg of a r²SCAN trajectory in VASP, 2 runs (156 atoms): 11,269 to 12,115 s each on 32 vCPUs (AMD EPYC).", "single points in VASP (r²SCAN, r²SCAN+rVV10, PBEsol, RPBE), 2 runs (155 to 156 atoms): 1,386 to 2,607 s each on 32 vCPUs (AMD EPYC, Intel Xeon).", "single points of a free atom or molecule in VASP, in several spin states (r²SCAN, r²SCAN+rVV10, PBEsol, RPBE) (1 atoms): 111 s on 16 vCPUs (AMD EPYC).", "r²SCAN relaxation in VASP, after an impact (155 atoms): 7,768 s on 32 vCPUs (AMD EPYC).", "r²SCAN single point in VASP, with Bader's charges by critic2 (155 atoms): 992 s on 32 vCPUs (Intel Xeon).", "single point in VASP (r²SCAN), 2 runs (155 to 156 atoms): 2,319 to 3,469 s each on 32 vCPUs (AMD EPYC, Intel Xeon)."]}